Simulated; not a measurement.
{"material": "YZn on 6H-SiC(0001)", "family": "contacts to silicon carbide", "design": {"semiconductor": "6H-SiC", "face": "(0001)", "contact": "YZn"}, "name": "YZn on 6H-SiC(0001)", "semiconductor": "6H-SiC", "semiconductor_face": "(0001)", "contact": "YZn", "contact_structure": "relaxed from COD 1541248", "contact_space_group": "Pm-3m", "spin": "none, so any magnetic order is left out", "terminating_element": null, "segregated_element": null, "method": "Periodic cells of alternating semiconductor and contact, each with two interfaces and its own orientation of the contact, which takes the strain. The learned potential PET-MAD chose each cell's endings and arrangement. Our DFT code then relaxed all but the semiconductor's middle in r²SCAN (PAW, 480 eV). A barrier joins r²SCAN's Fermi level to the bulk's HSE06 band edges through the electrostatic potential in that middle, with spin–orbit coupling in the valence edge. It is the named face's, and the interface energy is the mean of that face's and the opposite one's. The interface energy is against the bulk semiconductor and the strained contact, whose strain energy is the learned potential's, at the chemical potentials given, which are in the middle of any range that is left free, and against the pure element for any added atoms. That with no reservoir has each cell at the potentials that favour it least, of those that the two crystals allow. A relaxation has settled once its forces are under 0.12 eV/Å and the next step promises under 0.03 eV, or once they are under 0.35 eV/Å and two steps have gained under 0.03 eV.", "check_against_measurements": {"summary": "This method failed its comparison with measurements on such contacts. Against 8 published barriers of cleanly laid or reacted contacts on bare 6H-SiC, it was 0.39 eV off (root mean square), and 0.18 eV too high on average. Seven more, on oxygen-covered 3C-SiC, were 0.71 eV too low. Over all 15, the difference between two contacts was 0.51 eV off, which is worse than the 0.41 eV of predicting none, and had the right sign in only 12 of 23 pairs that differ by 0.2 eV or more. Most compounds, and interface energies, are unchecked. The calculated gaps are 0.11 to 0.14 eV under the measured ones in Hara's thesis (Kyoto University). So these values are this method's, and aren't known to be a real contact's.", "properties": {}}, "notes": ["on this polar face the barrier is rough, as the potential's slope in the semiconductor's middle is followed in a straight line to the face", "every interface is clean and at 0 K; the search lets the outer 3 to 4 Å of each crystal mix, which for a reactive metal can take up most or all of the contact, as that may be only 11 Å thick", "the search is short and can miss the lowest arrangement, and the barriers have no image lowering or band bending", "the k-mesh is shifted to leave out the zone's centre, so states at a band's very edge aren't sampled; a negative barrier means that the Fermi level lies in the band, and its size is rough", "VASP supplied the band edges' small steps from the k-mesh to the true extrema, and the spin–orbit shift", "the search could add or remove outer atoms, so the element that meets the contact needn't be the one that usually ends this face"], "electron_barrier_eV": 0.6, "hole_barrier_eV": 2.31, "hse06_band_gap_eV": 2.91, "interface_energy_J_per_m2": 1.36, "interface_energy_with_no_reservoir_J_per_m2": 1.86, "values_are": "means over the cells", "cells_without_a_result": 0, "barrier_standard_error_eV": 0.19, "barrier_standard_error_is": "from the 0.27 eV by which such a contact's cells usually scatter", "chemical_potentials_against_the_elements_eV": {"Si": -0.36, "C": -0.36, "Y": -0.41, "Zn": -0.41}, "cells": [{"contact_face": "(111)", "contact_strains_percent": [5.7, 5.7], "area_angstrom2": 24.6, "formula": "C22Si25Y7Zn5", "electron_barrier_eV": 0.5, "hole_barrier_eV": 2.41, "interface_energy_J_per_m2": 1.14, "rough_electron_barrier_at_the_opposite_face_eV": 2.22, "k_mesh": [6, 6, 1], "largest_force_eV_per_angstrom": 0.056, "relaxation_settled": true, "thickest_mixed_layer_angstrom": 1.1, "contact_atoms": 12, "contact_atoms_over_3.6_angstrom_from_the_semiconductors": 5, "structure_from_the_learned_potential": {"lattice_angstrom": [[0.0, 5.329, 0.0], [-4.615, -2.664, 0.0], [-2.291, -3.322, 32.481]], "species": ["Zn", "Y", "Si", "Y", "Si", "Si", "C", "C", "C", "Si", "Si", "Si", "C", "C", "C", "Si", "Si", "Si", "C", "C", "C", "Si", "Si", "Si", "C", "C", "C", "Si", "Si", "Si", "C", "C", "C", "Si", "Si", "Si", "C", "C", "C", "Si", "Si", "Si", "C", "C", "C", "Si", "Si", "Si", "Si", "C", "Y", "Zn", "Y", "Zn", "Y", "Zn", "Y", "Zn", "Y"], "cartesian_positions_angstrom": [[-3.768, 0.28, -13.161], [-2.257, 3.064, -12.304], [-4.621, 1.824, -11.284], [-4.603, -0.867, -10.186], [-2.81, 1.567, -9.761], [-1.793, -0.662, -9.759], [-3.076, 1.775, -7.876], [-1.545, -0.887, -7.876], [-0.001, 1.778, -7.82], [-0.002, 0.021, -7.265], [-1.52, 2.656, -7.25], [-3.106, -0.014, -7.226], [-3.072, 0.004, -5.335], [-0.0, -0.01, -5.354], [-1.547, 2.67, -5.345], [-0.002, 1.774, -4.733], [-1.537, 4.441, -4.721], [-3.078, 1.778, -4.721], [0.0, 1.776, -2.831], [-1.538, 4.441, -2.831], [-3.077, 1.776, -2.831], [-1.538, 0.888, -2.204], [-3.077, -1.776, -2.204], [0.0, 3.553, -2.204], [-1.538, 0.888, -0.317], [-3.077, -1.776, -0.317], [0.0, 3.553, -0.317], [-3.077, 0.0, 0.314], [0.0, 0.0, 0.314], [-1.538, 2.664, 0.314], [-3.077, 0.0, 2.206], [0.0, 0.0, 2.206], [-1.538, 2.664, 2.206], [-1.538, 0.888, 2.831], [-3.077, -1.776, 2.831], [0.0, 3.553, 2.831], [-1.528, 0.876, 4.726], [-3.077, -1.761, 4.728], [-0.011, 3.551, 4.739], [-0.007, 1.775, 5.359], [-1.545, 4.438, 5.378], [-3.066, 1.781, 5.291], [-3.044, 1.785, 7.123], [-0.018, 1.764, 7.29], [-1.553, 4.417, 7.366], [-4.561, 2.62, 7.81], [-3.134, 0.055, 7.828], [-1.57, 2.594, 7.985], [-3.533, 1.576, 9.796], [-1.832, 2.387, 9.851], [-1.598, -0.44, 10.325], [-0.115, 2.28, 11.239], [-2.944, 2.325, 12.401], [-1.341, -0.382, 13.338], [-4.45, -0.367, 14.29], [-2.946, 2.312, 15.395], [-1.376, -0.355, 16.358], [-4.393, -0.388, 17.247], [-2.932, 2.336, 18.392]]}, "structure_relaxed_in_r2scan": {"lattice_angstrom": [[0.0, 5.329, 0.0], [-4.615, -2.664, 0.0], [-2.295, -3.33, 32.541]], "species": ["Zn", "Y", "Si", "Y", "Si", "Si", "C", "C", "C", "Si", "Si", "Si", "C", "C", "C", "Si", "Si", "Si", "C", "C", "C", "Si", "Si", "Si", "C", "C", "C", "Si", "Si", "Si", "C", "C", "C", "Si", "Si", "Si", "C", "C", "C", "Si", "Si", "Si", "C", "C", "C", "Si", "Si", "Si", "Si", "C", "Y", "Zn", "Y", "Zn", "Y", "Zn", "Y", "Zn", "Y"], "cartesian_positions_angstrom": [[-3.814, 0.269, -13.152], [-2.273, 3.068, -12.321], [-4.614, 1.798, -11.273], [-4.604, -0.885, -10.178], [-2.824, 1.547, -9.748], [-1.794, -0.665, -9.755], [-3.074, 1.783, -7.872], [-1.542, -0.884, -7.874], [0.001, 1.784, -7.818], [-0.0, 0.025, -7.263], [-1.52, 2.661, -7.25], [-3.102, -0.007, -7.227], [-3.068, 0.006, -5.331], [0.002, -0.009, -5.348], [-1.544, 2.671, -5.342], [0.0, 1.775, -4.735], [-1.535, 4.441, -4.724], [-3.076, 1.78, -4.724], [0.0, 1.776, -2.831], [-1.538, 4.441, -2.831], [-3.077, 1.776, -2.831], [-1.538, 0.888, -2.204], [-3.077, -1.776, -2.204], [0.0, 3.553, -2.204], [-1.538, 0.888, -0.317], [-3.077, -1.776, -0.317], [0.0, 3.553, -0.317], [-3.077, 0.0, 0.314], [0.0, 0.0, 0.314], [-1.538, 2.664, 0.314], [-3.077, 0.0, 2.206], [0.0, 0.0, 2.206], [-1.538, 2.664, 2.206], [-1.538, 0.888, 2.831], [-3.077, -1.776, 2.831], [0.0, 3.553, 2.831], [-1.529, 0.876, 4.723], [-3.078, -1.762, 4.723], [-0.008, 3.553, 4.735], [-0.006, 1.777, 5.358], [-1.545, 4.436, 5.379], [-3.064, 1.784, 5.295], [-3.042, 1.79, 7.124], [-0.015, 1.769, 7.276], [-1.552, 4.417, 7.348], [-4.56, 2.634, 7.824], [-3.132, 0.058, 7.84], [-1.562, 2.592, 7.987], [-3.526, 1.585, 9.796], [-1.805, 2.345, 9.869], [-1.587, -0.462, 10.323], [-0.098, 2.291, 11.241], [-2.963, 2.305, 12.387], [-1.345, -0.421, 13.372], [-4.467, -0.379, 14.302], [-2.988, 2.341, 15.38], [-1.379, -0.361, 16.391], [-4.373, -0.393, 17.268], [-2.934, 2.324, 18.396]]}}, {"contact_face": "(100)", "contact_strains_percent": [5.7, 1.7], "area_angstrom2": 41.0, "formula": "C42Si40Y15Zn12", "electron_barrier_eV": 0.69, "hole_barrier_eV": 2.22, "interface_energy_J_per_m2": 1.59, "rough_electron_barrier_at_the_opposite_face_eV": 1.44, "depth_of_the_deepest_atom_whose_bonding_differs_from_the_bulks_angstrom": 5.0, "k_mesh": [6, 4, 1], "largest_force_eV_per_angstrom": 0.104, "relaxation_settled": true, "thickest_mixed_layer_angstrom": 0.0, "contact_atoms": 27, "contact_atoms_over_3.6_angstrom_from_the_semiconductors": 19, "structure_from_the_learned_potential": {"lattice_angstrom": [[0.0, 5.329, 0.0], [-7.692, -2.664, 0.0], [2.057, -0.453, 36.893]], "species": ["Zn", "Zn", "Zn", "Y", "Y", "Y", "C", "C", "C", "C", "C", "Si", "Si", "Si", "Si", "Si", "C", "C", "C", "C", "C", "Si", "Si", "Si", "Si", "Si", "C", "C", "C", "C", "C", "Si", "Si", "Si", "Si", "Si", "C", "C", "C", "C", "C", "Si", "Si", "Si", "Si", "Si", "C", "C", "C", "C", "C", "Si", "Si", "Si", "Si", "Si", "C", "C", "C", "C", "C", "Si", "Si", "Si", "Si", "Si", "C", "C", "C", "C", "C", "Si", "Si", "Si", "Si", "Si", "C", "C", "Si", "Si", "C", "C", "C", "Si", "Si", "Si", "C", "C", "Y", "Y", "Y", "Zn", "Zn", "Zn", "Y", "Y", "Y", "Zn", "Zn", "Zn", "Y", "Y", "Y", "Zn", "Zn", "Zn", "Y", "Y", "Y"], "cartesian_positions_angstrom": [[-0.989, -0.203, -14.197], [-3.632, 2.46, -14.198], [-6.164, -0.372, -14.161], [-6.161, 2.255, -12.367], [-3.445, -0.133, -12.23], [-1.184, 2.532, -12.232], [-1.57, 0.921, -10.461], [-3.047, 3.585, -10.461], [-7.656, 0.889, -10.425], [-4.653, 0.887, -10.424], [-6.154, -1.836, -10.342], [-3.112, 1.819, -9.812], [-1.506, 4.483, -9.813], [-7.66, -0.917, -9.766], [-4.649, -0.918, -9.764], [-6.154, 1.721, -9.67], [-3.082, 1.784, -7.897], [-1.536, 4.448, -7.897], [-0.008, 1.775, -7.87], [-4.609, -0.89, -7.868], [-6.155, 1.764, -7.808], [-1.546, 2.672, -7.259], [-3.071, 0.008, -7.259], [-0.011, -0.0, -7.229], [-4.607, 2.663, -7.228], [-6.155, -0.018, -7.22], [-6.155, -0.007, -5.334], [-3.076, 0.002, -5.356], [-4.612, 2.665, -5.339], [-0.005, 0.001, -5.339], [-1.541, 2.667, -5.356], [-0.005, 1.777, -4.72], [-4.611, -0.888, -4.72], [-6.154, 1.776, -4.721], [-1.542, 4.44, -4.724], [-3.074, 1.776, -4.724], [0.0, 1.776, -2.831], [-4.615, -0.888, -2.831], [-6.153, 1.776, -2.831], [-1.538, 4.441, -2.831], [-3.077, 1.776, -2.831], [-1.538, 0.888, -2.204], [-6.153, -1.776, -2.204], [0.0, 3.553, -2.204], [-3.077, 3.553, -2.204], [-4.615, 0.888, -2.204], [-1.538, 0.888, -0.317], [-6.153, -1.776, -0.317], [0.0, 3.553, -0.317], [-3.077, 3.553, -0.317], [-4.615, 0.888, -0.317], [-6.153, 0.0, 0.314], [-3.077, 0.0, 0.314], [-4.615, 2.664, 0.314], [0.0, 0.0, 0.314], [-1.538, 2.664, 0.314], [-6.153, 0.0, 2.206], [-3.077, 0.0, 2.206], [-4.615, 2.664, 2.206], [0.0, 0.0, 2.206], [-1.538, 2.664, 2.206], [-1.538, 0.888, 2.831], [-6.153, -1.776, 2.831], [0.0, 3.553, 2.831], [-3.077, 3.553, 2.831], [-4.615, 0.888, 2.831], [-1.539, 0.905, 4.949], [-6.115, -1.814, 4.673], [-0.045, 3.582, 4.718], [-3.033, 3.581, 4.717], [-4.654, 0.851, 4.673], [0.117, 1.823, 5.34], [-4.58, -0.913, 5.316], [-6.189, 1.751, 5.318], [-1.54, 4.417, 5.536], [-3.195, 1.822, 5.34], [-6.131, 1.572, 7.212], [-4.634, -1.093, 7.211], [-6.381, -0.334, 7.321], [-4.383, 2.332, 7.322], [-7.644, -1.166, 8.379], [-3.122, 1.499, 8.386], [-1.538, 4.2, 7.816], [-1.538, 2.386, 8.463], [-7.413, 2.304, 8.417], [-3.353, -0.361, 8.419], [-6.814, 1.914, 10.166], [-3.951, -0.758, 10.164], [-6.561, -0.692, 10.465], [-4.205, 1.974, 10.472], [-1.535, 4.582, 10.737], [-4.103, -0.686, 12.293], [-6.662, 1.98, 12.298], [-1.528, 1.955, 12.52], [-4.13, 1.961, 14.138], [-1.538, 4.624, 14.23], [-6.626, -0.701, 14.144], [-4.1, -0.705, 15.945], [-1.527, 1.967, 15.831], [-6.668, 1.972, 15.944], [-4.083, 1.955, 17.582], [-1.542, 4.631, 17.653], [-6.677, -0.696, 17.613], [-4.111, -0.728, 19.354], [-1.522, 1.979, 19.394], [-6.667, 1.982, 19.365], [-4.1, 1.927, 21.014], [-1.546, 4.639, 21.109], [-6.66, -0.689, 21.097]]}, "structure_relaxed_in_r2scan": {"lattice_angstrom": [[0.0, 5.329, 0.0], [-7.692, -2.664, 0.0], [2.061, -0.451, 36.839]], "species": ["Zn", "Zn", "Zn", "Y", "Y", "Y", "C", "C", "C", "C", "C", "Si", "Si", "Si", "Si", "Si", "C", "C", "C", "C", "C", "Si", "Si", "Si", "Si", "Si", "C", "C", "C", "C", "C", "Si", "Si", "Si", "Si", "Si", "C", "C", "C", "C", "C", "Si", "Si", "Si", "Si", "Si", "C", "C", "C", "C", "C", "Si", "Si", "Si", "Si", "Si", "C", "C", "C", "C", "C", "Si", "Si", "Si", "Si", "Si", "C", "C", "C", "C", "C", "Si", "Si", "Si", "Si", "Si", "C", "C", "Si", "Si", "C", "C", "C", "Si", "Si", "Si", "C", "C", "Y", "Y", "Y", "Zn", "Zn", "Zn", "Y", "Y", "Y", "Zn", "Zn", "Zn", "Y", "Y", "Y", "Zn", "Zn", "Zn", "Y", "Y", "Y"], "cartesian_positions_angstrom": [[-1.004, -0.204, -14.24], [-3.62, 2.462, -14.234], [-6.161, -0.374, -14.184], [-6.156, 2.212, -12.355], [-3.415, -0.133, -12.202], [-1.206, 2.53, -12.203], [-1.574, 0.907, -10.46], [-3.043, 3.573, -10.457], [-7.655, 0.896, -10.427], [-4.655, 0.896, -10.426], [-6.154, -1.83, -10.354], [-3.111, 1.81, -9.798], [-1.507, 4.473, -9.797], [-7.653, -0.916, -9.774], [-4.655, -0.916, -9.772], [-6.154, 1.734, -9.668], [-3.081, 1.785, -7.887], [-1.536, 4.448, -7.886], [-0.005, 1.776, -7.874], [-4.609, -0.889, -7.873], [-6.155, 1.769, -7.813], [-1.542, 2.67, -7.257], [-3.073, 0.007, -7.256], [-0.011, 0.002, -7.232], [-4.606, 2.667, -7.232], [-6.153, -0.012, -7.228], [-6.154, -0.007, -5.336], [-3.075, 0.004, -5.352], [-4.612, 2.666, -5.338], [-0.004, 0.002, -5.339], [-1.54, 2.669, -5.352], [-0.005, 1.777, -4.72], [-4.61, -0.887, -4.72], [-6.154, 1.777, -4.722], [-1.542, 4.442, -4.723], [-3.074, 1.778, -4.723], [0.0, 1.776, -2.831], [-4.615, -0.888, -2.831], [-6.153, 1.776, -2.831], [-1.538, 4.441, -2.831], [-3.077, 1.776, -2.831], [-1.538, 0.888, -2.204], [-6.153, -1.776, -2.204], [0.0, 3.553, -2.204], [-3.077, 3.553, -2.204], [-4.615, 0.888, -2.204], [-1.538, 0.888, -0.317], [-6.153, -1.776, -0.317], [0.0, 3.553, -0.317], [-3.077, 3.553, -0.317], [-4.615, 0.888, -0.317], [-6.153, 0.0, 0.314], [-3.077, 0.0, 0.314], [-4.615, 2.664, 0.314], [0.0, 0.0, 0.314], [-1.538, 2.664, 0.314], [-6.153, 0.0, 2.206], [-3.077, 0.0, 2.206], [-4.615, 2.664, 2.206], [0.0, 0.0, 2.206], [-1.538, 2.664, 2.206], [-1.538, 0.888, 2.831], [-6.153, -1.776, 2.831], [0.0, 3.553, 2.831], [-3.077, 3.553, 2.831], [-4.615, 0.888, 2.831], [-1.539, 0.908, 4.955], [-6.112, -1.819, 4.671], [-0.04, 3.581, 4.713], [-3.036, 3.582, 4.712], [-4.657, 0.845, 4.671], [0.123, 1.821, 5.344], [-4.579, -0.912, 5.32], [-6.189, 1.753, 5.32], [-1.538, 4.418, 5.516], [-3.201, 1.821, 5.342], [-6.138, 1.589, 7.222], [-4.63, -1.075, 7.222], [-6.376, -0.319, 7.339], [-4.392, 2.346, 7.336], [-7.652, -1.146, 8.418], [-3.115, 1.519, 8.41], [-1.537, 4.209, 7.835], [-1.537, 2.382, 8.387], [-7.42, 2.312, 8.435], [-3.344, -0.352, 8.431], [-6.788, 1.898, 10.169], [-3.969, -0.755, 10.17], [-6.534, -0.706, 10.492], [-4.231, 1.944, 10.486], [-1.54, 4.56, 10.758], [-4.074, -0.71, 12.282], [-6.69, 1.99, 12.28], [-1.533, 1.966, 12.527], [-4.127, 1.954, 14.128], [-1.54, 4.614, 14.232], [-6.631, -0.698, 14.135], [-4.108, -0.726, 15.957], [-1.53, 1.961, 15.782], [-6.661, 1.985, 15.954], [-4.072, 1.943, 17.565], [-1.539, 4.635, 17.631], [-6.688, -0.689, 17.591], [-4.117, -0.752, 19.33], [-1.517, 1.988, 19.419], [-6.66, 1.988, 19.35], [-4.097, 1.917, 20.983], [-1.548, 4.65, 21.061], [-6.648, -0.675, 21.068]]}}], "notes_on_the_results": {"notes": ["the search could add or remove atoms at the chemical potentials given, as if from a reservoir, and the interface energy includes what that gained; had the two crystals been their only source, with pure elements left over, the same cells would give 1.86 J/m², or less if those elements reacted in turn"]}, "run_times": ["structure search with the learned potential PET-MAD, 2 runs (59 to 109 atoms): 381 to 478 s each on 16 vCPUs (AMD EPYC, Intel Xeon).", "r²SCAN relaxation in our DFT code, 2 runs (59 to 109 atoms): 46 to 102 s each on 16 vCPUs (AMD EPYC, Intel Xeon).", "r²SCAN single point in our DFT code (59 atoms): 110 s on 16 vCPUs (Intel Xeon).", "r²SCAN single point in our DFT code (109 atoms): 63 s on 16 vCPUs (AMD EPYC)."]}